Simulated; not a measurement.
{"formula": "CaZr(SO4)3", "space_group": "R3c", "property": "point defect", "of": {"defect": "F on O's site", "site": ["O", "18b", 0.0283, 0.2073, 0.5582]}, "method": {"name": "r²SCAN supercell at one k-point, searched from several starting structures in PBEsol, corrected for its size, and set against HSE06's band edges", "program": "VASP 6.6.1, with our DFT code for the band edges and the permittivity, and pydefect 0.10.1 for the correction"}, "notes": ["The remaining notes are on the crystal's structure and ground state.", "The gap in r²SCAN is typically 20 to 30% too narrow, by our tests."], "caution": "Some of these results are doubtful; see the notes after them.", "structure": {"cell": {"a": 8.993, "c": 23.618}, "sites": [["Ca", "6a", 0, 0, -0.0044], ["Zr", "6a", 0, 0, 0.2075], ["S", "18b", 0.0682, 0.3731, 0.2728], ["O", "18b", 0.0283, 0.2073, 0.5582], ["O", "18b", 0.0747, 0.2132, 0.2585], ["O", "18b", 0.0958, 0.4373, 0.6237], ["O", "18b", 0.1906, 0.4527, 0.3218]], "relaxed_in": "r²SCAN", "starting_structure": "a calculated one from the Materials Project"}, "values": {"stable_charges": null, "transition_levels": null, "formation_energy_with_fermi_level_at_valence_band_top_eV": null, "formation_energy_with_fermi_level_in_mid_gap_eV": null}, "ground_state": {"method": "r²SCAN", "program": "our DFT code", "energy_above_hull_meV_per_atom": 2, "magnetic_order": "none"}, "notes_on_the_results": {"notes": ["Charges from +1 to −1 were calculated, in a supercell of 102 atoms whose images lie 9.4 Å apart. There, at one mean-value k-point, away from Γ, VASP relaxed 13 defect structures with PBEsol, and then, with r²SCAN, the best at each charge that the defect held. A relaxation stops, often at its first step in the second functional, once it is predicted to gain under 4 meV more in the first or 8 meV in the second, and that gain is counted. One that runs out of steps may have up to 50 meV left. The size correction (after Kumagai and Oba) uses a static permittivity of 7.2 to 7.4 by axis. Of three sites it is on the one that is lowest at a charge of +1, by 0.05 and 0.41 eV in PBEsol. Its other charges were started only there, and on another site its levels may differ. Of the four sites that O has, only three were calculated.", "The band edges are HSE06's, by our DFT code, 5.9 eV apart. Aligned by the mean electrostatic potential, HSE06's valence-band top lies 0.84 eV below r²SCAN's, and its conduction-band bottom 0.36 eV above r²SCAN's, whose gap is 4.70 eV with the supercell's settings. Unless it is said below, a deep level stays put while those edges move, so its depth changes by that edge's shift.", "The defect's levels aren't settled, since at a charge of −1 a run didn't finish or didn't settle.", "The study goes on without counting those runs of the defect, so none of the numbers below is settled. As the Fermi level rises through the gap, the defect's charge goes from +1 to −1. (+1/−1) lies 3.10 eV above the valence-band top and 2.81 eV below the conduction-band bottom. It takes more than one electron at once (negative U), and there the charge 0 lies 0.79 eV higher. A missing state could only deepen the donor level.", "At a charge of +1, it has 1 S at 1.58 Å, where O had 1 S at 1.44 Å. At a charge of −1, it has 1 Zr at 2.03 Å, where O had 1 S at 1.44 Å (of which 1 S is now 2.68 Å away), and lies 2.2 Å off the site.", "Formation energy, not settled: 1.09 eV with the Fermi level in mid-gap (−1.86 eV at the valence-band top and −1.57 eV at the conduction-band bottom), under the conditions of growth that favour the defect most, with chemical potentials, counted from the elements at 0 K, of −2.67 eV for F and −1.62 eV for O, in equilibrium with elemental S, solid CaSO₄ from the Materials Project, solid Zr(SO₄)₂ from the Materials Project, solid ZrF₄ from the Materials Project and solid CaS₂O₇ (structure by analogy). Where the energy is below zero, the defect would form until it had moved the Fermi level. These energies put the crystal 2 meV per atom above its competing phases of other formulas, which is within the functional's error, so it is taken as level with them, which narrows the chemical potentials' range or fixes them.", "At a charge of −1 at least one starting structure didn't settle, or rearranged the whole cell, and is left out.", "At a charge of −1 it has moved so far that it is really an interstitial beside a vacancy. Only the nearest neighbours are listed, so longer bonds may be left out."], "on_the_method": {"known_error": "Twenty donors' levels were 0.15 eV from measured ones on average, but the seven deeper than 0.1 eV were 0.4 off and the worst 1.4; formation energies were 0.5 eV off for Schottky and Frenkel pairs, nearly all in halides, and a like calculation of neutral oxygen vacancies was 0.8 eV off."}}, "run_times": {"this_property": ["Our DFT code, r²SCAN single point (34 atoms, 16 k-points): 9 s on 4 vCPUs (AMD EPYC).", "Our DFT code, HSE06 single point (34 atoms, 16 k-points): 2.1 min on 16 vCPUs (Intel Xeon).", "Our DFT code, r²SCAN single point with band energies (34 atoms, 50 k-points, bands at 4 k-points): 22 s on 16 vCPUs (Intel Xeon).", "Our DFT code, r²SCAN DFPT Γ-point phonons, permittivity and Born charges with their ground state (34 atoms, 16 k-points, further k-points of its own for the field's response): 83 s on 16 vCPUs (AMD EPYC).", "pydefect, finite-size charge corrections, 11 runs: 2 to 3 s each on 4 vCPUs (AMD EPYC), summing to 27 s.", "Its runs, timed or not, include those on the perfect crystal, and any on an element, but not those behind its hull of competing phases."]}}